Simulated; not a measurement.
{"material": "amorphous SiO₂/largely crystalline HfO₂ with an oxide layer of 75% Mo and 25% Ba", "family": "dipole layers between amorphous silica and largely crystalline hafnia", "design": {"dopant": "Mo", "codopant": "Ba", "share": 25}, "added_cations_1e14_per_cm2": {"Ba": 1.81, "Mo": 5.44}, "method": "Learned potentials made this structure. NEP89 quenched the two films, and PET-MAD relaxed them, and then, with every mass set to 25 u, melted the middle of the stack at 5000 K, held it at 3200 K for 4.5 ps, cooled it to 1400 K in 9 ps and then to 100 K, and relaxed it. r²SCAN at 500 eV (PAW, Γ point, dipole correction) then relaxed it for up to 12 steps, towards 0.12 eV/Å. Atoms tagged 0 stayed where the potentials put them, and those tagged 2 moved as one body. The undoped stacks' and crystalline oxides' values were calculated beforehand in the DFT code, with the same PAW files. A threshold shift is the vacuum step of a blank, which is the same stack with a layer of HfO₂, less this stack's.", "check_against_measurements": "This method missed its check: for six elements, differences between mean shifts were 0.32 V off, where 0.25 was allowed and predicting no change gives 0.44. That supports a large change's direction, and not its size. The other quantities are unchecked. No measured shift was compared for Ba. No measured shift was compared for Mo.", "limits": "There is no silicon channel, gate metal or fixed charge, and the layer was put at the interface by hand. The potentials have no explicit long-range electrostatics. PET-MAD's energies favour large dipoles more than r²SCAN's do, so it probably exaggerates differences between layers. The slab's free faces can set its gap. The melt's height is fixed by an assumed volume for each oxide, which the added thickness mostly repeats.", "note": "This is one small glass. Its step scatters from glass to glass by 0.6 to 1.2 V, depending on the layer, so only the mean of many is a prediction. A state's shares are as the DFT code divides it among the atoms, and another division would give other shares.", "zero_of_the_shifts": "The blank only adds HfO₂ to HfO₂, which should shift nothing, yet its vacuum step lies 0.26 ± 0.05 V from that of the stack with no layer, for an unknown cause. So the zero of these shifts is unsure by about that much, and those from the blank were mostly more negative than the measured ones.", "threshold_shift_of_all_cells_V": {"mean": -0.727, "standard_error": 0.089, "cells": 125, "mean_from_the_stack_with_no_layer": -0.458}, "r2SCAN": {"vacuum_step_hafnia_less_silica_eV": -2.348, "slab_gap_eV": 2.025, "highest_filled_state_shares": {"Si": 0.04, "O": 0.94, "Hf": 0.0, "Mo": 0.0, "Ba": 0.01}, "lowest_empty_state_shares": {"Si": 0.0, "O": 0.36, "Hf": 0.03, "Mo": 0.59, "Ba": 0.01}, "threshold_shift_V": 0.732, "largest_force_left_eV_per_angstrom": 0.048, "dopants": {"Ba": {"effective_coordination_number": 5.94, "oxygen_bond_angstrom": 2.737, "share_of_its_oxygens_on_Si": 0.21, "share_of_its_oxygens_on_Hf": 0.36}, "Mo": {"effective_coordination_number": 3.93, "oxygen_bond_angstrom": 1.781, "share_of_its_oxygens_on_Si": 0.27, "share_of_its_oxygens_on_Hf": 0.31}}, "Si_O_Si_bridges": 43, "oxygens_on_one_Si": 10, "O_O_bonds": 0}, "structure_from_the_learned_potentials": {"cell_angstrom": [10.5, 10.5, 30.0], "elements": "Si O Si O O O O O O Si O O O O Si Si O Si O Si O O O O Si O Si Si O O Si O O Si Si Si O O O Si O Si O O O Si Si Si Si O O O O O O O O O O O Si Si O O Si O O Si O O O O Hf O O O O O O O O O O O Hf Hf Hf O Hf O O O O O Hf Hf O O Hf O Hf O O O Hf O O O O Hf Hf O O Hf O O O O Hf Hf O O Hf Hf O O Hf O O Hf O O O Hf Hf O O O Hf O Hf O Hf O O O Mo O Mo O O Mo O O O O O Ba O O O O Mo O Mo O Mo O O O Ba O", "tags": "1110101011001010111000011000011000001001101011011110011011100010000111001111212221121112122211122121222212112221222121112112111221111221122122221111111111111111111111111111", "positions_angstrom": [[4.784, 9.814, 11.234], [10.29, 1.137, 10.14], [0.009, 3.225, 13.367], [9.895, 1.526, 5.931], [4.958, 1.948, 14.1], [2.95, 8.216, 5.209], [0.434, 9.804, 17.624], [3.954, 6.67, 8.634], [8.299, 2.229, 11.739], [9.558, 1.168, 11.622], [7.539, 0.433, 5.163], [5.524, 9.154, 5.134], [1.141, 7.387, 11.682], [8.316, 4.594, 7.575], [7.669, 9.474, 11.242], [4.426, 3.384, 8.457], [3.043, 6.546, 13.6], [7.218, 4.664, 8.742], [2.044, 2.332, 10.164], [0.412, 2.685, 6.474], [1.203, 8.597, 7.12], [1.874, 0.763, 8.099], [1.94, 2.366, 6.058], [6.965, 6.089, 9.528], [6.937, 6.412, 11.116], [10.326, 4.081, 5.909], [7.068, 9.426, 5.604], [8.041, 10.284, 8.204], [0.317, 2.795, 8.103], [5.001, 8.884, 9.917], [6.184, 2.781, 17.385], [9.375, 7.399, 7.155], [2.1, 6.208, 6.704], [9.219, 7.242, 5.537], [4.06, 9.236, 5.864], [2.875, 1.327, 6.909], [0.097, 1.7, 12.766], [3.12, 4.274, 8.129], [8.546, 5.795, 5.212], [8.424, 3.835, 11.418], [6.267, 10.029, 11.85], [1.636, 7.568, 5.931], [7.681, 7.84, 11.411], [5.764, 4.244, 8.104], [7.996, 3.774, 9.857], [3.472, 2.185, 10.908], [8.265, 1.59, 6.04], [3.923, 8.276, 8.86], [1.301, 7.504, 10.137], [4.564, 2.989, 10.012], [7.665, 9.997, 9.714], [0.289, 7.352, 5.004], [3.415, 0.221, 5.865], [7.579, 5.154, 11.944], [2.502, 8.534, 9.609], [9.588, 9.929, 7.868], [5.383, 6.487, 11.696], [3.378, 2.855, 12.332], [8.955, 10.182, 11.933], [7.849, 1.303, 7.618], [10.303, 8.498, 7.918], [2.657, 5.803, 8.178], [1.549, 6.08, 9.323], [7.112, 9.356, 7.236], [8.732, 4.411, 6.031], [4.313, 8.902, 7.415], [8.168, 8.371, 5.003], [0.969, 1.709, 9.138], [9.516, 8.514, 15.457], [10.436, 8.108, 9.463], [4.19, 2.051, 7.554], [7.878, 3.098, 5.538], [4.094, 10.019, 19.625], [2.095, 7.611, 16.318], [2.38, 6.142, 19.065], [6.652, 8.38, 19.676], [0.71, 4.282, 24.996], [4.18, 0.777, 21.349], [4.212, 4.282, 24.996], [0.711, 9.531, 24.997], [9.463, 1.873, 22.987], [2.431, 0.674, 19.431], [7.784, 5.165, 17.606], [7.712, 9.53, 24.996], [7.731, 10.08, 19.45], [4.075, 4.659, 19.017], [5.832, 7.052, 20.877], [4.213, 9.531, 24.996], [2.453, 7.282, 20.88], [5.962, 9.848, 23.177], [5.96, 1.875, 22.987], [9.463, 9.848, 23.176], [7.759, 6.192, 21.291], [4.212, 8.451, 20.873], [0.626, 4.601, 19.473], [2.461, 8.38, 24.567], [4.208, 7.091, 24.934], [9.493, 0.785, 19.376], [9.463, 3.131, 24.569], [5.91, 5.519, 19.576], [4.212, 5.716, 23.466], [7.714, 4.282, 24.997], [7.714, 7.089, 24.937], [4.213, 1.841, 24.943], [9.64, 7.236, 20.914], [2.462, 4.6, 23.178], [2.289, 8.614, 19.196], [10.342, 4.571, 17.077], [9.463, 4.595, 23.174], [5.962, 3.131, 24.57], [9.463, 8.38, 24.568], [4.902, 3.76, 17.509], [0.712, 7.089, 24.941], [4.213, 0.469, 23.471], [2.456, 7.126, 22.983], [4.05, 5.944, 21.293], [0.713, 1.84, 24.942], [2.334, 3.538, 19.131], [7.831, 4.698, 19.592], [0.605, 9.978, 19.696], [2.464, 1.878, 22.988], [5.851, 0.48, 19.459], [9.468, 2.129, 20.88], [2.462, 3.133, 24.571], [0.693, 0.756, 21.333], [0.814, 8.488, 21.17], [2.506, 2.182, 20.793], [5.963, 4.598, 23.178], [5.963, 7.124, 22.985], [6.04, 2.05, 20.817], [9.479, 3.466, 19.323], [9.54, 5.987, 19.394], [7.725, 0.671, 21.292], [7.713, 0.466, 23.469], [0.712, 5.718, 23.467], [9.296, 8.814, 19.793], [4.38, 3.208, 20.53], [7.712, 1.839, 24.939], [0.714, 0.468, 23.47], [0.806, 5.91, 21.242], [7.714, 5.715, 23.467], [9.465, 7.124, 22.985], [5.962, 8.381, 24.566], [2.463, 9.852, 23.179], [4.031, 4.466, 14.848], [5.562, 1.327, 16.959], [3.228, 3.108, 14.235], [7.399, 3.062, 16.323], [4.455, 7.312, 13.077], [7.956, 9.881, 17.445], [1.436, 3.851, 13.788], [8.823, 4.405, 16.187], [4.032, 9.963, 15.202], [6.79, 2.839, 18.923], [9.522, 3.45, 14.642], [4.302, 6.33, 17.51], [5.51, 7.445, 14.413], [0.344, 6.713, 13.821], [9.891, 4.156, 12.114], [7.685, 3.3, 21.181], [0.743, 3.268, 21.054], [6.731, 10.201, 14.874], [5.306, 0.591, 15.24], [8.537, 5.833, 15.225], [9.556, 9.938, 16.469], [4.294, 8.984, 17.761], [3.085, 7.612, 17.692], [3.941, 0.631, 10.952], [3.97, 8.942, 12.376], [2.712, 2.132, 15.532], [6.838, 7.482, 16.656], [9.733, 0.826, 15.534]]}, "structure_after_r2SCAN": {"cell_angstrom": [10.5, 10.5, 30.0], "elements": "Si O Si O O O O O O Si O O O O Si Si O Si O Si O O O O Si O Si Si O O Si O O Si Si Si O O O Si O Si O O O Si Si Si Si O O O O O O O O O O O Si Si O O Si O O Si O O O O Hf O O O O O O O O O O O Hf Hf Hf O Hf O O O O O Hf Hf O O Hf O Hf O O O Hf O O O O Hf Hf O O Hf O O O O Hf Hf O O Hf Hf O O Hf O O Hf O O O Hf Hf O O O Hf O Hf O Hf O O O Mo O Mo O O Mo O O O O O Ba O O O O Mo O Mo O Mo O O O Ba O", "tags": "1110101011001010111000011000011000001001101011011110011011100010000111001111212221121112122211122121222212112221222121112112111221111221122122221111111111111111111111111111", "positions_angstrom": [[4.802, 9.767, 11.239], [10.29, 1.112, 10.108], [0.061, 3.094, 13.328], [9.895, 1.526, 5.931], [4.941, 1.689, 14.111], [2.95, 8.216, 5.209], [0.556, 9.441, 17.606], [3.954, 6.67, 8.634], [8.333, 2.178, 11.744], [9.58, 1.104, 11.59], [7.539, 0.433, 5.163], [5.524, 9.154, 5.134], [1.193, 7.375, 11.679], [8.316, 4.594, 7.575], [7.679, 9.446, 11.226], [4.426, 3.384, 8.457], [3.144, 6.318, 13.464], [7.228, 4.628, 8.737], [2.05, 2.301, 10.184], [0.412, 2.685, 6.474], [1.203, 8.597, 7.12], [1.874, 0.763, 8.099], [1.94, 2.366, 6.058], [7.036, 6.065, 9.507], [7.015, 6.373, 11.089], [10.326, 4.081, 5.909], [7.068, 9.426, 5.604], [8.041, 10.284, 8.204], [0.317, 2.795, 8.103], [5.016, 8.858, 9.912], [6.315, 2.48, 17.353], [9.375, 7.399, 7.155], [2.1, 6.208, 6.704], [9.219, 7.242, 5.537], [4.06, 9.236, 5.864], [2.875, 1.327, 6.909], [0.154, 1.583, 12.722], [3.12, 4.274, 8.129], [8.546, 5.795, 5.212], [8.468, 3.779, 11.399], [6.284, 9.997, 11.852], [1.636, 7.568, 5.931], [7.708, 7.816, 11.39], [5.764, 4.244, 8.104], [7.98, 3.711, 9.856], [3.491, 2.136, 10.9], [8.265, 1.59, 6.04], [3.926, 8.273, 8.854], [1.312, 7.507, 10.129], [4.57, 2.955, 10.005], [7.659, 9.999, 9.712], [0.289, 7.352, 5.004], [3.415, 0.221, 5.865], [7.676, 5.134, 11.929], [2.508, 8.54, 9.6], [9.588, 9.929, 7.868], [5.448, 6.412, 11.628], [3.448, 2.78, 12.344], [8.974, 10.131, 11.918], [7.849, 1.303, 7.618], [10.303, 8.498, 7.918], [2.657, 5.803, 8.178], [1.549, 6.083, 9.319], [7.112, 9.356, 7.236], [8.732, 4.411, 6.031], [4.313, 8.902, 7.415], [8.168, 8.371, 5.003], [0.976, 1.706, 9.132], [9.655, 8.374, 15.312], [10.443, 8.108, 9.465], [4.19, 2.051, 7.554], [7.878, 3.098, 5.538], [4.218, 9.703, 19.58], [2.261, 7.317, 16.264], [2.509, 5.835, 19.016], [6.788, 8.057, 19.628], [0.837, 3.989, 24.958], [4.303, 0.467, 21.313], [4.339, 3.99, 24.958], [0.838, 9.238, 24.958], [9.59, 1.58, 22.948], [2.556, 0.359, 19.401], [7.883, 4.893, 17.599], [7.838, 9.237, 24.957], [7.851, 9.766, 19.402], [4.2, 4.36, 18.978], [5.964, 6.741, 20.834], [4.34, 9.238, 24.958], [2.582, 6.962, 20.835], [6.089, 9.555, 23.138], [6.087, 1.582, 22.949], [9.59, 9.555, 23.137], [7.892, 5.892, 21.258], [4.345, 8.136, 20.826], [0.742, 4.27, 19.403], [2.588, 8.088, 24.529], [4.335, 6.798, 24.896], [9.621, 0.473, 19.329], [9.59, 2.838, 24.531], [6.029, 5.188, 19.577], [4.339, 5.423, 23.428], [7.841, 3.988, 24.959], [7.841, 6.796, 24.898], [4.34, 1.548, 24.905], [9.776, 6.914, 20.881], [2.588, 4.307, 23.14], [2.426, 8.297, 19.155], [10.458, 4.254, 17.088], [9.59, 4.302, 23.136], [6.089, 2.838, 24.532], [9.59, 8.087, 24.529], [5.034, 3.457, 17.486], [0.839, 6.796, 24.902], [4.34, 0.176, 23.432], [2.583, 6.834, 22.944], [4.173, 5.636, 21.263], [0.84, 1.547, 24.904], [2.468, 3.228, 19.099], [7.956, 4.395, 19.558], [0.728, 9.658, 19.668], [2.591, 1.585, 22.95], [5.976, 0.158, 19.431], [9.585, 1.814, 20.836], [2.589, 2.84, 24.533], [0.811, 0.443, 21.301], [0.953, 8.17, 21.13], [2.635, 1.873, 20.745], [6.09, 4.305, 23.14], [6.09, 6.831, 22.946], [6.165, 1.742, 20.775], [9.586, 3.15, 19.297], [9.676, 5.676, 19.361], [7.852, 0.36, 21.251], [7.84, 0.173, 23.431], [0.838, 5.425, 23.428], [9.406, 8.519, 19.823], [4.507, 2.896, 20.497], [7.839, 1.546, 24.9], [0.84, 0.175, 23.432], [0.939, 5.595, 21.208], [7.841, 5.422, 23.429], [9.592, 6.83, 22.946], [6.089, 8.088, 24.528], [2.59, 9.559, 23.141], [4.03, 4.224, 14.95], [5.683, 1.033, 16.927], [3.239, 2.907, 14.248], [7.518, 2.801, 16.297], [4.518, 7.191, 13.014], [8.104, 9.559, 17.405], [1.475, 3.72, 13.781], [8.942, 4.146, 16.178], [4.02, 9.707, 15.239], [6.922, 2.515, 18.892], [9.57, 3.238, 14.61], [4.444, 6.023, 17.496], [5.569, 7.252, 14.36], [0.497, 6.535, 13.794], [9.95, 4.06, 12.101], [7.801, 2.992, 21.156], [0.866, 2.947, 20.998], [6.71, 9.898, 14.806], [5.314, 0.312, 15.219], [8.712, 5.626, 15.283], [9.705, 9.703, 16.438], [4.449, 8.681, 17.731], [3.235, 7.314, 17.649], [3.944, 0.577, 10.959], [4.031, 8.854, 12.384], [2.657, 1.875, 15.472], [6.935, 7.224, 16.568], [9.896, 0.67, 15.633]]}, "run_times": ["melt and quench of 2 cells with the learned potential PET-MAD, 64 runs (172 atoms): 2,215 to 5,011 s each on 4 vCPUs (AMD EPYC, Intel Xeon).", "r²SCAN relaxation, 128 runs (172 atoms): 112 to 2,247 s each on 16 vCPUs (AMD EPYC, Intel Xeon).", "HSE06 single point, 4 runs (172 atoms): 556 to 752 s each on 16 vCPUs (AMD EPYC, Intel Xeon)."]}